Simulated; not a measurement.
{"defect": "a dangling bond on Si, backed by two Si and one Ge (a centre of the Pb family)", "passivant": "Br", "place": "0.9 Å into the Si₀.₇₅Ge₀.₂₅ from interface 1, strained Si₀.₇₅Ge₀.₂₅(001) under SiO₂", "stack": "SiO₂ on strained Si₀.₇₅Ge₀.₂₅(001)", "series": ["one dangling bond's passivants (at H106, a dangling bond on Si, backed by two Si and one Ge (a centre of the Pb family)) in a stack of SiO₂ on strained Si₀.₇₅Ge₀.₂₅(001), by the passivant", "Br on the dangling bonds in a stack of SiO₂ on strained Si₀.₇₅Ge₀.₂₅(001)", "Br, at the dangling bond that H106 leaves in a stack of SiO₂ on Si(001) (model 3), and in stacks of the same bonding, by the channel's share of Ge"], "model": "The clean cell has 208 atoms and is 10.9 × 10.9 Å in the plane. It repeats 18 Å of Si₀.₇₅Ge₀.₂₅ and 12 Å of amorphous SiO₂, with no vacuum. In the plane the Si₀.₇₅Ge₀.₂₅ has r²SCAN's lattice constant of Si (a = 5.444 Å). The alloy is ordered, but its atoms that bond to the film's anions are all Si, and so are those that bear H. Its band edges are those of a 16-atom cell of another order, which in r²SCAN lay within 0.06 eV (about 10% of the gap) of the mean of six random 64-atom ones. The film is one small, fully bonded network of about 2.2 g/cm³, which stands in for the glass. The channel's atoms with one, two and three bonds to O number 2, 5 and 2 at interface 1, and 2, 5 and 0 at interface 2. The cell has the bonds of a model of SiO₂ on Si(001). That is one of 48 networks that were annealed by switching bonds under a model of springs, with six H atoms on chosen sorts of site. The learned potential PET-MAD relaxed the lowest, and r²SCAN chose among eight for a low energy, a clean gap, a small field in the channel and a usual density. The cell was aged until 47 anneals and pushes with PET-MAD proposed nothing that r²SCAN put 0.01 eV lower. r²SCAN then relaxed its atoms and its period. A real interface has many local structures, and this is only one. The disorder of so small a cell leaves a built-in field of about 0.5 V/nm in the film, in HSE06, which shifts its levels with depth. The alloy's order has two planes of pure Si and two of half Ge in turn, which a trend with depth will follow. The three planes beside interface 2 have no Ge.", "method": "Plane-wave PAW DFT in our DFT code, with waves that fade out about a cutoff of 510 eV and end at 561, the one k-point (¼, ¼, ¼) and 0.01 eV of Gaussian smearing. The meta-GGA r²SCAN and the screened hybrid HSE06 each relaxed all the atoms, at a fixed lattice. The learned potential PET-MAD, which knows no charge, relaxed 10 starts of the bare defect and 40 with the passivant, and proposed their forms. Rough neutral single points, and then the relaxed states' orbitals, suggested which charges could be stable with the Fermi level between about -1.6 and 2.5 eV on HSE06's scale below. No charge past ±4 was tried, nor past ±2 in a cell that differs from the clean one only by an O atom or an added H. r²SCAN relaxed the likeliest forms, and any that were built by rule, with the charge +1, 0 or −1 when bare and 0 with the passivant. In each charge that the passivated one held, it also relaxed any new form among the lowest two that another learned potential found from those forms and 32 or more distortions. For the passivated defect that search had two rounds, whose starts and forms are counted together, repeats included. The second had more and other distortions, and handed up to twice as many forms to r²SCAN. HSE06 relaxed the lowest of them, and further starts. Each charge's lowest state was then solved again with a free spin and a search for lower electronic states. A charge counts only if it stays at the defect, and its periodic images are removed by this study's own solution of Komsa and Pasquarello's model for layered dielectrics. The single points are only of the charges that HSE06 holds. So small a cell can't show a shallow level. A layer's band edges are calculated apart, in the same functional on a k-mesh, and lined up by the potential at its inner atoms. They are the bulk material's, and lack a thin layer's confinement, though a monolayer's are those of the lone sheet. A crystal's have r²SCAN's shift from spin–orbit coupling, which nothing else has, and a glass's lie in the tails of its bands. No energy has vibrations or temperature.", "known_errors": "Against 10 measured activation energies of H₂'s reaction with dangling bonds and of the H's loss, with zero-point terms, HSE06 was 0.35 eV off on average (16% of their size). That missed our marks, but beat predicting no change between like cases. The others' mean misses were: HISS 0.36 eV (17%), r²SCAN 0.39 eV (18%). At the Si and Ge of a channel, its barriers counted from H₂ in the gas were on average 0.33 eV too low (21%), and its energies to free an H atom 0.48 eV too high (18%). Some of the measured barriers count from H₂ dissolved in the oxide, which could move that first error by 0.1 eV (6%) either way. Those are all in Si, SiGe, SiC or SiO₂, and no other material's, passivant's or step's energy was checked. r²SCAN's anharmonic X–H stretches were on average 2.6% from 12 measured ones, some of them on free surfaces. That failed our check, as it did no better between like cases than predicting no change. Against 10 measured levels of dangling bonds at Si and SiC under SiO₂, HSE06 was 0.58 eV off on average (28% of the gap). That failed our check, as it did no better between like cases than predicting no change. On Si its +1/0 levels were on average 0.31 eV too low (28%), and its 0/−1 levels 0.13 eV too high (12%). On SiC those of a C adatom over a second-layer C, which may not be the measured centre, were 2.01 eV too high (62%). Against 46 measured levels of main-group defects in bulk crystals, placed in the middle of such stacks' channels, HSE06 gave a value for 43, and was 0.13 eV off on average (7% of the gap). That missed our marks, but beat predicting no change between like cases. Against 24 measured levels of transition metals placed likewise, HSE06 was 0.18 eV off on average (13% of the gap). That passed our check. Against 9 measured levels in insulators, which are less surely assigned, HSE06 gave a value for 7, and was 0.54 eV off on average (8% of the insulator's calculated gap), mostly too low. That missed our marks, but beat predicting no change between like cases. Against 36 measured valence offsets at insulators, HSE06 was 0.73 eV off on average (36% of their size), mostly too low. That missed our marks, but beat predicting no change between like cases. HSE06's isotropic hyperfine couplings were a median of 22% from 9 measured ones. That missed our marks, but beat predicting no change between like cases. A 4×4 k-mesh moved r²SCAN's formation energies of seven defects by up to 0.03 eV (about 1%) in a stack on Si that is 12 Å wide, and a Si vacancy's by 0.18 eV (about 5%) in one of 11 Å. The search for forms had one round unless the method says two, and it can miss a lower one, above all in a glass. After one round, a harder search put some charge over 0.1 eV lower in r²SCAN in 18 of 70 random defects, by 0.55 eV on average (19% of those formation energies) and up to 1.3. After two, a third round did so in 8 of 50 others, by 0.47 eV on average (23% of those formation energies) and up to 1.0. A state with fewer than two unpaired electrons had our DFT code's light search for lower electronic states, and its standard one lowered none of 180 such states. In 139 defects, VASP's r²SCAN levels on the same structures differed by 0.02 eV on average (0.8% of the first layer's HSE06 gap). In 73 cases drawn at random, a wider search from another seed found a passivated form over 0.1 eV lower in r²SCAN for 21, by up to 3.44 eV (74% of its binding energy). In 69 cases, VASP's r²SCAN binding energy on the same structures differed by 0.03 eV on average (0.5%).", "notes": ["The stack was built round an H atom at this site, so a larger passivant may have less room than one that was there as the insulator grew.", "In each charge the search preferred forms in which the passivant stays as a cap on that atom. One with other bonds can be lower.", "Bare: At a level outside the gap of Si₀.₇₅Ge₀.₂₅, one of the two charges would in time give its carrier to those bands. It stays at the defect here, since this thin cell's gap is wider or its own atoms hold it.", "With the passivant: No other charge was run, as no form had an orbital at the defect that could take one in that range. This cell can't show a shallow level."], "conventions": "Edges, levels and orbitals count from each functional's own valence edge of Si₀.₇₅Ge₀.₂₅, where that layer comes nearest to the bare defect. A built-in field makes that edge vary with depth, which moves any energy that changes the charge. A binding energy is what it takes to remove the passivant, and a reaction energy is negative where passivation gives energy off. An energy at an edge or at mid-gap has the Fermi level there in Si₀.₇₅Ge₀.₂₅, and each defect in its lowest held charge. Atoms keep their numbers in the clean stack, added ones follow those, and z runs across the layers. Each near atom is at its periodic image nearest the defect, so a bond may cross the cell's edge. An IAO charge is an atom's charge in our DFT code's intrinsic atomic orbitals.", "band_edges_eV": {"HSE06": {"Si₀.₇₅Ge₀.₂₅": {"valence": 0.0, "conduction": 0.91}, "amorphous SiO₂": {"valence": -3.75, "conduction": 3.73}}, "HISS": {"Si₀.₇₅Ge₀.₂₅": {"valence": 0.0, "conduction": 1.17}, "amorphous SiO₂": {"valence": -4.27, "conduction": 4.28}}, "TASK": {"Si₀.₇₅Ge₀.₂₅": {"valence": 0.0, "conduction": 0.84}, "amorphous SiO₂": {"valence": -3.57, "conduction": 4.93}}, "r²SCAN": {"Si₀.₇₅Ge₀.₂₅": {"valence": 0.0, "conduction": 0.57}, "amorphous SiO₂": {"valence": -3.15, "conduction": 3.22}}, "G₀W₀ from HSE06, in the bulk crystal, on HSE06's scale, with no like correction to the defect's levels": {"known_error": "G₀W₀'s edges aren't shown to be better than the hybrids'. It has no vertex terms or vibrations, its gap of Si is 1.41 eV, or 26% over the 1.12 measured at room temperature, and a start from r²SCAN made seven crystals' gaps 6 to 15% narrower.", "Si₀.₇₅Ge₀.₂₅": {"valence": -0.55, "conduction": 0.63}}}, "binding_energy_eV": {"against a free Br atom": {"with both in charge 0": {"HSE06": 3.12, "HISS": 3.2, "r²SCAN": 3.32}, "at the valence edge": {"HSE06": 3.12, "HISS": 3.2, "r²SCAN": 3.32}, "at mid-gap": {"HSE06": 3.12, "HISS": 3.2, "r²SCAN": 3.32}, "at the conduction edge": {"HSE06": 2.77, "HISS": 2.92, "r²SCAN": 3.09}}}, "reaction_energy_at_mid-gap_eV": {"exchanging atoms with Br₂ molecules": {"HSE06": -1.99, "HISS": -2.14, "r²SCAN": -2.17}, "from HBr, giving off 1/2 H₂": {"HSE06": -1.44, "HISS": -1.58, "r²SCAN": -1.64}}, "effect on the gap of Si₀.₇₅Ge₀.₂₅": {"bare, it has a deep level in the gap; with the passivant, it is neutral across the gap": ["HSE06", "HISS", "r²SCAN"]}, "lowest_held_charges_as_the_Fermi_level_rises_through_that_gap": {"bare": {"HSE06": ["0", "−1"], "HISS": ["0", "−1"], "TASK": ["0", "−1"], "r²SCAN": ["0", "−1"]}, "passivated": {"HSE06": ["0"], "HISS": ["0"], "r²SCAN": ["0"]}}, "charge_transition_levels_eV": {"bare": {"+1/0": {"HSE06": -0.21, "HISS": -0.15, "TASK": -0.48, "r²SCAN": -0.28}, "0/−1": {"HSE06": 0.56, "HISS": 0.89, "TASK": 0.33, "r²SCAN": 0.33}}, "passivated": "No deep level was found."}, "agreement_of_the_functionals": {"spread_of_the_binding_energy_at_mid-gap": "0.20 eV, or 6% of HSE06's binding energy", "all_give_the_reaction_with_the_elements_one_sign": true, "all_give_one_effect_on_the_gap": true}, "bare_at_mid-gap_in_HSE06": [{"charge": "0", "net_spin_moment_mu_B": 1, "atoms": [{"atom": "Si100", "bonds_angstrom": {"Si105": 2.298, "Si92": 2.308, "Ge93": 2.385}, "bond_angles_degrees": [100.2, 113.1, 114.7], "iao_charge": -0.05, "iao_charge_in_the_clean_stack": 0.06}], "largest_move_of_a_host_atom_angstrom": {"within 5 Å": 0.05, "beyond": 0.02}, "hirshfeld_spins": {"Si100": 0.57}, "hyperfine_couplings_MHz": [{"atom": "Si100", "isotope": "Si-29", "isotropic": -293.4, "principal_values": [-430.7, -225.6, -224.0]}, {"atom": "Si84", "isotope": "Si-29", "isotropic": -26.8, "principal_values": [-37.5, -21.8, -21.2]}, {"atom": "Si105", "isotope": "Si-29", "isotropic": 18.1, "principal_values": [7.5, 22.1, 24.6]}, {"atom": "Ge103", "isotope": "Ge-73", "isotropic": -15.3, "principal_values": [-20.8, -12.8, -12.3]}], "localised_orbitals": [{"eV": 0.99, "spin": "down", "filling": 0.0, "share_on_the_near_atoms": 0.78, "largest_shares": {"Si100": 0.43}}], "included_correction_for_periodic_images_eV": 0.0}], "passivated_in_HSE06": [{"charge": "0", "net_spin_moment_mu_B": 0, "atoms": [{"atom": "Br209", "bonds_angstrom": {"Si100": 2.232}, "iao_charge": -0.19}, {"atom": "Si100", "bonds_angstrom": {"Br209": 2.232, "Si105": 2.291, "Si92": 2.313, "Ge93": 2.398}, "bond_angles_degrees": [96.0, 102.2, 109.0, 113.2, 116.0, 119.4], "iao_charge": 0.19, "iao_charge_in_the_clean_stack": 0.06}], "new_bonds_angstrom": {"Si100–Br209": 2.23}, "largest_move_of_a_host_atom_angstrom": {"within 5 Å": 0.18, "beyond": 0.12}, "included_correction_for_periodic_images_eV": 0.0, "near_atoms_angstrom": {"Br209": [-0.67, 0.49, 0.74], "Si100": [0.67, -0.49, -0.74], "Si105": [2.06, -1.46, 0.79], "Si92": [-0.59, -1.82, -2.15], "O174": [2.58, -0.13, 1.63], "Ge93": [2.17, 0.97, -1.92], "O107": [-2.41, 1.91, -1.54], "O200": [1.45, -2.47, 1.94], "O190": [-2.3, -2.77, 0.59], "Si99": [-1.58, -3.39, -0.72], "O172": [1.25, 1.72, 3.19], "O108": [-1.16, 3.63, -0.39], "Si135": [2.23, 0.44, 3.11], "Si97": [-2.67, 3.02, -0.39], "O197": [-3.23, 2.28, 0.93], "Si82": [0.76, 2.36, -3.26], "O192": [-2.75, 0.9, 3.11], "Si84": [0.88, -3.09, -3.47], "Si138": [-3.44, 2.25, 2.53]}}], "run_times": ["r²SCAN relaxation in our DFT code, 5 runs (207 to 208 atoms): 37 to 109 s each on 16 vCPUs (AMD EPYC).", "search of the defect's forms with the learned potential PET-MAD, 3 runs (207 to 208 atoms): 145 to 198 s each on 16 vCPUs (AMD EPYC).", "r²SCAN single point with a search for lower states in our DFT code, 4 runs (207 to 208 atoms): 87 to 319 s each on 16 vCPUs (AMD EPYC).", "r²SCAN rough single points on the proposed forms in our DFT code, 2 runs (207 to 208 atoms): 15 to 104 s each on 16 vCPUs (AMD EPYC, Intel Xeon).", "HSE06 relaxation in our DFT code, 4 runs (207 to 208 atoms): 195 to 401 s each on 16 vCPUs (AMD EPYC).", "HSE06 single point with a search for lower states in our DFT code, 2 runs (208 atoms): 34 to 35 s each on one H100.", "HSE06 single point with a search for lower states in our DFT code, 3 runs (207 atoms): 27 to 33 s each on one H200.", "HISS single point with a search for lower states in our DFT code, 4 runs (207 to 208 atoms): 46 to 58 s each on one H200.", "TASK single point with a search for lower states in our DFT code, 4 runs (207 to 208 atoms): 86 to 239 s each on 16 vCPUs (AMD EPYC).", "r²SCAN relaxation in our DFT code, 3 runs (208 atoms): 10 to 18 s each on one H100.", "relaxations with a learned potential, and not DFT, 2 runs (208 atoms): 4 to 6 s each on one shared H100.", "r²SCAN single point with a search for lower states in our DFT code (208 atoms): 13 s on one H100.", "HSE06 relaxation in our DFT code (208 atoms): 14 s on one H100.", "HISS single point with a search for lower states in our DFT code (208 atoms): 48 s on one H100."]}